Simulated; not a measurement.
{"formula": "CdGeAsP", "space_group": "I2_12_12_1", "property": "Seebeck coefficient against doping and temperature", "of": {"carriers": "electrons"}, "method": {"name": "Boltzmann equation at a constant relaxation time, on HSE06's bands with spin–orbit coupling, as our own script fitted them to its levels and r²SCAN's", "program": "The DFT code and BoltzTraP2 26.3.1", "known_error": "In our tests on 16 doped crystals with gaps under 1 eV in r²SCAN, it missed 66 measured coefficients by 20 μV/K in the median, and nine in ten by under 70."}, "notes": ["BoltzTraP2 interpolated the bands from 268 k-points that symmetry leaves distinct, and misses further points near the edges by about 1 meV.", "Each mass is that of one parabolic band with as many electrons and the same conductivity or Seebeck coefficient.", "The values without an axis are for grains of all orientations side by side.", "While one sign of carrier conducts, the coefficient depends on how the relaxation time changes with energy, and not on its length. The second set of values has scattering in proportion to the density of states, which in doped crystals missed measurements by more, nearly always falling short, and sometimes had the wrong sign.", "Doping only moves the Fermi level in the static crystal's bands, which is crude at 10²¹ per cm³. Phonon drag and polarons are left out, and whether the crystal can be so doped or so heated isn't calculated."], "caution": "Some of these results are doubtful; see the notes after them.", "values": {"net_doping_per_cm3": [1e+18, 1e+19, 1e+20, 1e+21], "seebeck_coefficient_microvolt_per_K": {"300 K": [-175, -55, null, null], "600 K": [-263, -107, null, null], "900 K": [-333, -168, -137, null]}, "seebeck_coefficient_with_scattering_by_density_of_states_microvolt_per_K": {"300 K": [-125, -22, null, null], "600 K": [-202, -51, null, null], "900 K": [-255, -84, 32, null]}, "seebeck_coefficient_by_axis_microvolt_per_K": {"a": {"300 K": [-175, -55, null, null], "600 K": [-264, -107, null, null], "900 K": [-334, -169, -140, null]}, "b": {"300 K": [-175, -55, null, null], "600 K": [-264, -108, null, null], "900 K": [-335, -171, -144, null]}, "c": {"300 K": [-174, -54, null, null], "600 K": [-262, -106, null, null], "900 K": [-330, -164, -128, null]}}, "conductivity_over_relaxation_time_1e18_per_ohm_m_s": {"300 K": [0.33, 2.7, null, null], "600 K": [0.3, 2.5, null, null], "900 K": [0.26, 2.2, 13, null]}, "conductivity_over_relaxation_time_by_axis_1e18_per_ohm_m_s": {"a": {"300 K": [0.33, 2.6, null, null], "600 K": [0.29, 2.5, null, null], "900 K": [0.25, 2.2, 13, null]}, "b": {"300 K": [0.31, 2.5, null, null], "600 K": [0.27, 2.3, null, null], "900 K": [0.24, 2.1, 12, null]}, "c": {"300 K": [0.36, 2.9, null, null], "600 K": [0.32, 2.7, null, null], "900 K": [0.28, 2.4, 13, null]}}, "undoped_seebeck_coefficient_microvolt_per_K": {"600 K": -595, "900 K": -397}, "undoped_seebeck_coefficient_with_scattering_by_density_of_states_microvolt_per_K": {"600 K": -897, "900 K": -596}, "undoped_seebeck_coefficient_by_axis_microvolt_per_K": {"a": {"600 K": -589, "900 K": -389}, "b": {"600 K": -626, "900 K": -408}, "c": {"600 K": -573, "900 K": -395}}, "undoped_conductivity_over_relaxation_time_1e18_per_ohm_m_s": {"600 K": 7.3e-05, "900 K": 0.0049}, "undoped_conductivity_over_relaxation_time_by_axis_1e18_per_ohm_m_s": {"a": {"600 K": 7.2e-05, "900 K": 0.0048}, "b": {"600 K": 6.6e-05, "900 K": 0.0045}, "c": {"600 K": 8e-05, "900 K": 0.0053}}, "undoped_carriers_of_each_sign_per_cm3": {"600 K": 200000000000000.0, "900 K": 1.6e+16}, "fermi_level_above_the_conduction_band_bottom_eV": {"300 K": [0.03, 0.19, null, null], "600 K": [-0.02, 0.17, null, null], "900 K": [-0.09, 0.13, 0.44, null]}, "conductivity_mass_in_electron_masses": {"300 K": [0.085, 0.11, null, null], "600 K": [0.095, 0.11, null, null], "900 K": [0.11, 0.13, 0.23, null]}, "seebeck_mass_in_electron_masses": {"300 K": [0.077, 0.086, null, null], "600 K": [0.082, 0.09, null, null], "900 K": [0.095, 0.11, 0.39, null]}, "highest_power_factor_over_relaxation_time_1e10_W_per_m_K2_s": {"300 K": 1.4, "600 K": 11, "900 K": 33}, "doping_at_that_power_factor_per_cm3": {"300 K": 7e+19, "600 K": 1e+20, "900 K": 1e+20}, "seebeck_coefficient_at_that_power_factor_microvolt_per_K": {"300 K": -36, "600 K": -92, "900 K": -140}, "with_a_coefficient_of_at_least_100_microvolt_per_K": {"highest_power_factor_over_relaxation_time_1e10_W_per_m_K2_s": {"300 K": 1.1, "600 K": 2.9}, "doping_at_that_power_factor_per_cm3": {"300 K": 2e+18, "600 K": 6e+18}, "seebeck_coefficient_at_that_power_factor_microvolt_per_K": {"300 K": -131, "600 K": -132}}, "gap_of_these_bands_eV": 1.07}, "structure": {"cell": {"a": 5.821, "b": 5.907, "c": 11.077}, "sites": [["Cd", "4c", 0, 0.25, 0.1162], ["Ge", "4c", 0, 0.25, 0.622], ["As", "4a", 0.2748, 0, 0.25], ["P", "4b", 0.25, 0.5369, 0]], "relaxed_in": "r²SCAN", "starting_structure": "a calculated one from the Materials Project"}, "ground_state": {"method": "r²SCAN", "program": "dft", "energy_above_hull_meV_per_atom": 6, "magnetic_order": "none"}, "notes_on_the_results": {"notes": ["The bands are r²SCAN's, corrected by a fit to HSE06's own levels at 47 k-points. Near the edges the fit misses a point that is left out of it by about 2 meV, on average.", "The bands have a gap of 1.07 eV, against a gap of 0.65 eV in r²SCAN with spin–orbit coupling.", "Within 0.3 eV of their bottom, the conduction bands have minima at Γ (one valley).", "The undoped values hang on the gap, and the coefficient above all on the assumption that electrons and holes have the same relaxation time. At 600 and 900 K they hold only for a perfect crystal, since a real one's defects can outnumber so few carriers. At 600 K the coefficient can be tens of μV/K off, since the sums count no state over 18 kT from the Fermi level. At 300 K the gap is too wide for the sums to give them.", "A null Seebeck coefficient at one doping is where the Fermi level would lie over 0.5 eV beyond the gap, which wasn't calculated.", "The highest power factor is sought among the dopings of 10¹⁷ to 10²¹ per cm³ that give the coefficient the carriers' own sign, and leave the Fermi level within 0.5 eV of the gap. At 300, 600 and 900 K it is still rising at one of those limits. At 300 and 600 K its coefficient is under 100 μV/K in size, so the carriers' own conduction of heat would leave a poor thermoelectric.", "The remaining notes are on the crystal's structure and ground state.", "At its size, the gap in r²SCAN is typically 20 to 40% too narrow, by our tests, and can be under half the real one."]}, "run_times": {"this_property": ["r²SCAN+SOC single point with band energies, 7 runs (8 atoms, 96 k-points): from 13 s (bands at 6 k-points) to 42 s (bands at 106 k-points) on 16 vCPUs (AMD EPYC), summing to 2.5 min.", "Gaussian-process model of a hybrid's correction to the bands, 3 runs: 2 s each on 4 vCPUs (Intel Xeon), summing to 6 s.", "HSE06+SOC single point with band energies, 2 runs (8 atoms, 16 k-points, light settings): 3.4 min (bands at 18 k-points) and 4.2 min (bands at 23 k-points) on 16 vCPUs (AMD EPYC).", "BoltzTraP2, band interpolation and Boltzmann transport (8 atoms, 12 bands, 268 irreducible k-points): 17 s on 4 vCPUs (Intel Xeon).", "BoltzTraP2, band interpolation and search for valleys (8 atoms, 12 bands, 268 irreducible k-points): 12 s on 4 vCPUs (Intel Xeon).", "Together these used 2.7 vCPU-hours."]}}